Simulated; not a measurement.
{"formula": "PdH", "space_group": "Fm-3m", "property": "relaxed structure and ground state", "method": {"name": "r²SCANh", "program": "dft", "in_general": "The crystal is relaxed with density functional theory in a plane-wave PAW code, using r²SCANh, a hybrid of r²SCAN with a tenth of exact exchange, with spin. DFT starts from a learned potential's guess (PET-MAD or PET-OMat) where that lies near the starting structure, and from the starting structure too where the guess goes far. A few collinear magnetic orders are tried wherever a moment survives, and the relaxation keeps the starting symmetry unless such an order lowers it. All this is at 0 K, for perfectly ordered crystals, without zero-point energy, spin–orbit coupling, a Hubbard U or long-range dispersion forces. Here r²SCAN relaxes each crystal first and searches its magnetic orders. r²SCANh then relaxes it again on a coarser k-mesh, and its energy is corrected to the usual mesh by the change that r²SCAN shows between the two. That leaves an error of about 2 meV per atom in an insulator, and up to 20 in a metal. Where both functionals give a crystal no moments and a gap of over 0.15 eV, and r²SCAN shows that the coarser mesh displaces its structure, that is corrected in the same way."}, "notes": ["r²SCANh began from r²SCAN's result, and ran on a coarser k-mesh. Its energy is corrected to the usual mesh by the change that r²SCAN shows between the two, which in a metal leaves it uncertain by 5 to 20 meV per atom."], "values": {"volume_Å3_per_atom": 8.56, "density_g_per_cm3": 10.42, "formation_energy_eV_per_atom": -0.092, "band_gap_eV": 0.0, "magnetic_order": "none"}, "structure": {"cell": {"a": 4.091}, "sites": [["Pd", "4a", 0, 0, 0], ["H", "4b", 0.5, 0.5, 0.5]], "relaxed_in": "r²SCANh", "starting_structure": "a measured one from the Crystallography Open Database", "before_relaxation": {"space_group": "Fm-3m", "cell": {"a": 4.085}, "sites": [["Pd", "4a", 0, 0, 0], ["H", "4b", 0.5, 0.5, 0.5]]}}, "measured": ["Measured at an unlisted temperature: a = 4.085 Å (Schirber and Morosin, Physical Review B 12, 117, 1975; COD 1539199). The relaxed volume is 0.4% larger."], "notes_on_the_results": {"notes": ["Relaxed PdH: space group Fm-3m, 2 atoms in the primitive cell, 8.56 Å³ per atom, 10.42 g/cm³", "Neighbours: Pd has 6 H at 2.05 Å and 12 Pd at 2.89 Å [PdH₆ octahedron]. H has 6 Pd at 2.05 Å.", "Formation energy: −0.092 eV per atom, from fcc Pd (space group Fm-3m, ferromagnetic in the lowest state that our search found in r²SCANh, unlike the real metal) and H₂ molecules.", "Magnetism: no moments. No lower state with moments came from a search in r²SCAN, or from a start with high spins in r²SCANh.", "r²SCAN had relaxed the crystal to 8.62 Å³ per atom.", "Band gap (r²SCANh): none, so it is a metal."]}, "run_times": {"this_calculation": ["r²SCAN single point, 6 runs (2 atoms): from 2 s (14×14×14 k-mesh) to 7 s (8×8×8 k-mesh, spin-polarised) on 4 vCPUs, summing to 24 s.", "r²SCAN relaxation, 3 runs (2 atoms): from 5 s (23×23×23 k-mesh, 4 steps) to 14 s (17×17×17 k-mesh, spin-polarised, 5 steps) on 4 vCPUs, summing to 28 s.", "r²SCANh single point, 4 runs (2 atoms, 14×14×14 k-mesh): from 21 s to 69 s (spin-polarised) on 16 vCPUs, summing to 2.4 min.", "PBEsol+U single point (2 atoms, 5×5×5 k-mesh, spin-polarised): 6 s on 4 vCPUs (Intel Xeon).", "r²SCANh relaxation (2 atoms, 14×14×14 k-mesh, 4 steps): 51 s on 16 vCPUs (AMD EPYC).", "Together these used 56 vCPU-minutes."]}}